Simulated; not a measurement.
{"formula": "RuSb2Te", "space_group": "Immm", "property": "relaxed structure and formation energy", "method": {"name": "r²SCAN+rVV10", "program": "dft"}, "notes": ["A learned potential took the relaxation's first steps, and DFT finished it. No distortion of lower symmetry was looked for, except any that an order of spins or orbitals brings, so the crystal may be unstable against one.", "The values with spin–orbit coupling rest on a further run, with no atom moved. All the others leave it out.", "The hull is built from a list of measured and predicted phases of these elements, in the same method. Most of those were relaxed by a learned potential and then loosely by DFT, which in a few left the potential's cell as it was.", "In our tests the cohesive energies of 22 transition metals missed by 0.4 eV per atom on average, and a compound carries its elements' errors in proportion.", "A label such as Sb1 counts that element's sites, in the structure's order.", "The formation energy is relative to hcp Ru, rhombohedral Sb and trigonal Te.", "The relaxed crystal is itself among the listed phases, one from the Materials Project."], "caution": "Some of these results are doubtful; see the notes after them.", "values": {"formation_energy_eV_per_atom": -0.252, "energy_above_hull_meV_per_atom": 55, "cohesive_energy_eV_per_atom": 3.95, "band_gap_eV": 0.0, "states_at_fermi_level_per_eV_per_atom": 0.06, "unenhanced_sommerfeld_coefficient_mJ_per_K2_per_mol_of_atoms": 0.14, "density_g_per_cm3": 7.78, "volume_Å3_per_atom": 25.19, "magnetic_order": "none", "formation_energy_with_spin_orbit_eV_per_atom": -0.247, "band_gap_with_spin_orbit_eV": 0.0, "states_at_fermi_level_with_spin_orbit_per_eV_per_atom": 0.06, "dimensions_of_bonding": 3, "is_polar": false, "nearest_neighbours_Å": {"Ru–Te": 2.56, "Ru–Sb": 2.64}, "neighbours": {"Ru": "2 Te at 2.56 Å and 4 Sb at 2.64 Å", "Sb1": "2 Ru at 2.64 Å and 2 Sb at 2.84 and 2.95 Å", "Sb2": "2 Ru at 2.64 Å and 2 Sb at 2.86 and 2.95 Å", "Te": "2 Ru at 2.56 Å (128° apart) and 1 Te at 2.95 Å"}, "lowest_mixture_of_other_formulas": [{"formula": "RuSbTe", "space_group": "P2_1/c", "share_of_atoms": 0.75, "formation_energy_eV_per_atom": -0.391, "structure_is_from": "our own calculations"}, {"formula": "Sb", "share_of_atoms": 0.25}], "energy_above_that_mixture_meV_per_atom": 41}, "measured": ["Measured on RuSb2Te (skutterudite, Im-3): band gap 1.2 eV."], "structure": {"cell": {"a": 9.224, "b": 9.344, "c": 9.351}, "sites": [["Ru", "8k", 0.25, 0.25, 0.25], ["Sb", "8m", 0.1541, 0, 0.158], ["Sb", "8n", 0.1601, 0.3467, 0], ["Te", "8l", 0, 0.3254, 0.3422]], "relaxed_in": "r²SCAN+rVV10", "before_relaxation": {"source": "a calculated one from the Alexandria database", "space_group": "Immm", "cell": {"a": 9.312, "b": 9.436, "c": 9.442}, "sites": [["Ru", "8k", 0.25, 0.25, 0.25], ["Sb", "8m", 0.1546, 0, 0.1585], ["Sb", "8n", 0.1604, 0.3459, 0], ["Te", "8l", 0, 0.3256, 0.3412]]}}, "notes_on_the_results": {"notes": ["The states at the Fermi level are averaged over about 0.1 eV. Its bands overlap so little that this average may be what gives it most of them, so they and the Sommerfeld coefficient are only rough.", "The crystal lies 55 meV per atom above another structure of this formula, one from our own calculations in space group P-1. That structure has a formation energy of −0.307 eV per atom and 25.1 Å³ per atom, and is listed with 16 atoms in its primitive cell. On its own mesh of k-points, that structure's gap is 0.3 eV in r²SCAN+rVV10 (a full calculation, which looks between those k-points, may find it up to 1 eV narrower, or closed).", "No moments survive from a start with parallel spins.", "It has no gap, as the valence and conduction bands overlap, by at least 0.08 eV.", "With spin–orbit coupling any gap is at most 0.02 eV.", "Its bands, in r²SCAN+rVV10, touch or overlap only slightly, and that functional can close a real gap."], "on_the_method": {"known_error": "On compounds with a large volume per atom in our tests, it missed measured formation enthalpies by 0.06 eV per atom and volumes by 1.7% on average. Its competing phases and elements may have used any of our builds. Put on one zero, their energies agreed within 0.13 meV per atom in nine of ten, but about one magnetic run in fifty ended in another state."}}, "run_times": {"relaxation_and_ground_state": ["The learned potential PET-MAD, first guess at the structure, which DFT may not use (16 atoms): 14 s on 4 vCPUs (AMD EPYC).", "r²SCAN+rVV10 single point (16 atoms, 3×3×3 k-mesh, spin-polarised): 16 s on 4 vCPUs (AMD EPYC).", "r²SCAN+rVV10 single point, 4 runs (16 atoms): from 7 s (128 k-points) to 14 s (6×6×6 k-mesh) on 16 vCPUs, summing to 39 s.", "r²SCAN+rVV10 relaxation (16 atoms, 45 k-points, 6 steps): 19 s on 16 vCPUs (AMD EPYC).", "r²SCAN+rVV10 single point with band energies, 4 runs (16 atoms, 108 k-points): from 19 s (bands at 68 k-points) to 73 s (bands at 325 k-points) on 16 vCPUs, summing to 2.2 min.", "r²SCAN+rVV10 single point with density of states (16 atoms, 45 k-points, 360-point k-mesh for the density of states): 15 s on 16 vCPUs (AMD EPYC).", "r²SCAN+rVV10+SOC single point with density of states (16 atoms, 45 k-points, 360-point k-mesh for the density of states): 9.8 min on 16 vCPUs (Intel Xeon).", "r²SCAN+rVV10+SOC single point with band energies (16 atoms, 45 k-points, bands at 12 k-points): 33 s on 16 vCPUs (Intel Xeon).", "Together these used 3.7 vCPU-hours."]}}